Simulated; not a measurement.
{"formula": "Mo3S4", "space_group": "P-1", "property": "plasma frequency and Fermi velocity", "method": {"name": "r²SCAN", "program": "The DFT code and BoltzTraP2 26.3.1", "known_error": "In our tests on 28 metals, its plasma frequencies missed the measured ones by 13% in the median and were mostly too high, most of all in the magnets Fe and FeSn, at 1.7 and 2.6 times the measured."}, "notes": ["BoltzTraP2 interpolated the bands from 1826 irreducible k-points. The sums over the Fermi surface are at 300 K, without spin–orbit coupling. The plasma frequency is Drude's, unscreened. All electrons are taken to have one mean free path λ, which isn't calculated. Correlations that make electrons heavier are left out.", "These are the figures of the magnetic order that is given, and can change much with that order.", "The remaining notes are on the crystal's structure and ground state.", "The measured crystal that matches it was made under high pressure, and may be only metastable at normal pressure.", "A real form can lie above another if it is made at high pressure or temperature. DFT can also misrank two forms, as r²SCAN puts rutile above anatase, and hcp Co above bcc."], "caution": "The crystal's structure or ground state is in some doubt; see the notes after the results.", "structure": {"cell": {"a": 6.394, "b": 6.652, "c": 6.832, "alpha": 104.17, "beta": 117.54, "gamma": 103.95}, "sites": [["Mo", "2i", 0.0156, 0.0137, 0.3075], ["Mo", "2i", 0.2875, 0.5017, 0.0057], ["Mo", "2i", 0.4429, 0.9815, 0.6766], ["S", "2i", 0.0115, 0.7051, 0.4301], ["S", "2i", 0.0579, 0.7689, 0.9769], ["S", "2i", 0.4475, 0.2143, 0.0324], ["S", "2i", 0.4623, 0.2789, 0.5465]], "relaxed_in": "r²SCAN", "starting_structure": "a measured one from the Crystallography Open Database"}, "values": {"plasma_frequency_eV": 1.8, "rms_fermi_velocity_1e5_m_per_s": 2.85, "resistivity_times_mean_free_path_1e-16_ohm_m2": 47.3, "lowest_plasma_frequency_eV": 0.89, "highest_plasma_frequency_eV": 2.56, "resistivity_times_mean_free_path_along_best_axis_1e-16_ohm_m2": 24.7, "resistivity_times_mean_free_path_along_worst_axis_1e-16_ohm_m2": 141}, "ground_state": {"method": "r²SCAN", "program": "dft", "energy_above_hull_meV_per_atom": 74, "magnetic_order": "antiferromagnetic"}, "notes_on_the_results": {"notes": ["The plasma frequency is 2.56 eV at 3° from the normal to the ab plane, 1.54 at 15° from b and 0.89 at 2° from a, with a root mean square of 1.80.", "The resistivity times λ is 24.7 × 10⁻¹⁶ Ω m² at 4° from the normal to the ab plane, 63.3 at 16° from b and 141 at 3° from a, with a harmonic mean of 47.3.", "The remaining notes are on the crystal's structure and ground state.", "Another structure of this formula, a measured one (COD 1539033) in space group R-3, lies 23 meV per atom below the crystal.", "DFT often gives a metal weak moments that the real one lacks, so this one's may not be real."]}, "run_times": {"this_property": ["r²SCAN single point with band energies, 12 runs (28 atoms, 224 k-points, spin-polarised): from 3.1 min (bands at 82 k-points) to 20 min (bands at 322 k-points) on 16 vCPUs, summing to 91 min.", "BoltzTraP2, band interpolation and Boltzmann transport, 4 runs (28 atoms, 20 bands): from 4 s (82 irreducible k-points) to 17 s (1,826 irreducible k-points) on 4 vCPUs, summing to 29 s.", "Together these used 24 vCPU-hours."]}}